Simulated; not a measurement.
{"formula": "La2RhIn8", "space_group": "P4/mmm", "property": "Bader charges", "method": {"name": "r²SCAN, with Bader's analysis of the density", "program": "our DFT code", "known_error": "In our tests on over 100 crystals, our DFT code's and VASP's mean charges of an element differed by 0.01 e in the median, and by about 0.3 e at most, in perchlorates, where our DFT code's match a calculation with all the electrons."}, "notes": ["Sites are numbered by element in the order of the structure's list, and are given only where an element's atoms differ by 0.05 e or more.", "A Bader charge is not an oxidation state: in a salt it's usually smaller, and in an alloy it also counts how the atoms share the space.", "Our own script averages the atoms' charges, and gives any maximum of the density on a bond between two like atoms of a non-metal or metalloid to those atoms.", "Electrons between the atoms, as in an electride, count as an atom's unless the density has a maximum there."], "values": {"mean_charges_e": {"La": 1.23, "Rh": -0.99, "In": -0.18}, "charges_of_unlike_sites_e": {"In1": -0.39, "In2": -0.44, "In3": 0.04}, "mean_basin_volumes_Å3": {"La": 23.3, "Rh": 22.1, "In": 26.1}}, "structure": {"cell": {"a": 4.721, "c": 12.442}, "sites": [["La", "2g", 0, 0, 0.3055], ["Rh", "1a", 0, 0, 0], ["In", "2e", 0, 0.5, 0.5], ["In", "2h", 0.5, 0.5, 0.3055], ["In", "4i", 0, 0.5, 0.1177]], "relaxed_in": "r²SCAN", "starting_structure": "a measured one from the Crystallography Open Database"}, "ground_state": {"method": "r²SCAN", "program": "our DFT code", "energy_above_hull_meV_per_atom": 1, "magnetic_order": "none"}, "run_times": {"this_property": ["Our DFT code, r²SCAN single point with Bader charges (11 atoms, 324 k-points): 25 s on 4 vCPUs (AMD EPYC)."]}}